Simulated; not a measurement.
{"formula": "LaS", "space_group": "Fm-3m", "property": "the optical frequencies, with the atoms that move in each", "method": {"name": "lattice dynamics at Γ, starting from the crystal as relaxed in rVV10", "program": "VASP 6.6.1", "run_in": "rVV10", "as_run": ["VASP calculated the vibrations at Γ from displacements in rVV10, for the relaxed crystal."], "in_general": "The harmonic frequencies at the zone centre of the primitive cell are calculated in the ground state's own method and magnetic order, for a metal or an insulator. They leave out the longitudinal shift, anharmonicity and the rest of the zone, so they can't show that a crystal is stable. Against 15 or more crystals' measurements, r²SCAN's and HSE06's highest frequency was typically 2 or 3% off, more if soft. Our DFT code gives the force constants, or VASP the forces on displaced atoms, from which our own scripts take them. The scripts impose the crystal's symmetry and the acoustic sum rule, and find the modes."}, "notes": ["VASP calculated the vibrations at Γ from displacements in rVV10, for the relaxed crystal."], "structure": {"cell": {"a": 5.926}, "sites": [["La", "4a", 0, 0, 0], ["S", "4b", 0.5, 0.5, 0.5]], "relaxed_in": "rVV10", "starting_structure": "a measured one from the Crystallography Open Database"}, "values": {"lowest_optical_vibration_at_Γ_in_cm⁻¹": 251, "highest_vibration_at_Γ_without_the_longitudinal_shift_in_cm⁻¹": 251}, "notes_on_the_results": {"notes": ["Optical vibrations at Γ in cm⁻¹: 251 (×3). Its kinetic energy is 81% S and 19% La.", "Each element's frequency in cm⁻¹, if one of its atoms moved in every primitive cell, all in step, with the other atoms held, as a root mean square over sites and directions: La 109 and S 226. The root mean square of all the frequencies at Γ, with the three acoustic ones as zero, is 178 cm⁻¹."]}, "run_times": {"this_calculation": ["VASP, rVV10 forces in one displaced cell for Γ phonons, 2 runs (2 atoms, 16×16×16 k-mesh): 57 to 75 s each on 16 vCPUs (AMD EPYC)."]}}